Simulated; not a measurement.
{"formula": "Ti5Cu", "space_group": "P-62m", "property": "relaxed structure and formation energy", "method": {"name": "r²SCAN", "program": "dft", "known_error": "On alloys and other crystals with few anions or none in our tests, it missed measured formation enthalpies by 0.05 eV per atom and volumes by 1.5% on average. Its competing phases and elements may have used any of our builds. Put on one zero, their energies agreed within 0.13 meV per atom in nine of ten, but about one magnetic run in fifty ended in another state."}, "notes": ["A learned potential took the relaxation's first steps, and DFT finished it. No distortion of lower symmetry was looked for, except any that an order of spins or orbitals brings, so the crystal may be unstable against one.", "The hull is built from a list of measured and predicted phases of these elements, in the same method. Most of those were relaxed by a learned potential and then loosely by DFT, which in a few left the potential's cell as it was.", "In our tests the cohesive energies of 22 transition metals missed by 0.4 eV per atom on average, and a compound carries its elements' errors in proportion.", "The states at the Fermi level are averaged over about 0.1 eV.", "A label such as Ti1 counts that element's sites, in the structure's order.", "The formation energy is relative to ω-Ti (lower in r²SCAN than its usual form) and fcc Cu.", "Our list of phases has no other structure of this formula, so none was compared.", "r²SCAN can give a metal moments that are too large, or that the real one lacks, and can choose the wrong order."], "caution": "Some of these results are doubtful; see the notes after them.", "structure": {"cell": {"a": 4.932, "c": 4.632}, "sites": [["Ti", "2c", "1/3", "2/3", 0], ["Ti", "3g", 0.3162, 0, 0.5], ["Cu", "1a", 0, 0, 0]], "relaxed_in": "r²SCAN", "before_relaxation": {"source": "a calculated one from the Open Quantum Materials Database", "space_group": "P-62m", "cell": {"a": 4.907, "c": 4.632}, "sites": [["Ti", "2c", "1/3", "2/3", 0], ["Ti", "3g", 0.3196, 0, 0.5], ["Cu", "1a", 0, 0, 0]]}}, "values": {"formation_energy_eV_per_atom": 0.073, "energy_above_hull_meV_per_atom": 132, "cohesive_energy_eV_per_atom": 4.48, "band_gap_eV": 0.0, "states_at_fermi_level_per_eV_per_atom": 1.12, "unenhanced_sommerfeld_coefficient_mJ_per_K2_per_mol_of_atoms": 2.64, "density_g_per_cm3": 5.16, "volume_Å3_per_atom": 16.26, "magnetic_order": "ferromagnetic", "kind_of_order_is_decided_in_this_method": false, "net_moment_μB_per_formula_unit": 1.28, "dimensions_of_bonding": 3, "is_polar": false, "nearest_neighbours_Å": {"Ti–Ti": 2.7, "Ti–Cu": 2.79}, "neighbours": {"Ti1": "3 Cu at 2.85 Å and 9 Ti (3 at 2.85 and 6 at 2.87 Å) [anticuboctahedron]", "Ti2": "10 Ti (2 at 2.70, 4 at 2.87 and 4 at 2.92 Å) and 2 Cu at 2.79 Å [anticuboctahedron]", "Cu": "12 Ti (6 at 2.79 and 6 at 2.85 Å) [anticuboctahedron]"}, "lowest_mixture_of_other_formulas": [{"formula": "Ti2Cu", "space_group": "I4/mmm", "share_of_atoms": 0.5, "formation_energy_eV_per_atom": -0.117, "structure_is_from": "the Materials Project"}, {"formula": "Ti", "share_of_atoms": 0.5}], "energy_above_that_mixture_meV_per_atom": 132}, "notes_on_the_results": {"notes": ["The magnetic order is undecided, since the lowest states are too close to rank with confidence."]}, "run_times": {"relaxation_and_ground_state": ["The learned potential PET-MAD, first guess at the structure, which DFT may not use (6 atoms): 12 s on 4 vCPUs (AMD EPYC).", "r²SCAN single point, 8 runs: from 10 s (6 atoms, 576 k-points, light settings) to 51 s (6 atoms, 1,584 k-points, spin-polarised) on 4 vCPUs (Intel Xeon), summing to 3.7 min.", "r²SCAN single point, 6 runs (spin-polarised): from 30 s (12 atoms, 384 k-points, light settings) to 2.8 min (24 atoms, 144 k-points, light settings) on 16 vCPUs (Intel Xeon), summing to 8.3 min.", "r²SCAN relaxation, 2 runs (spin-polarised): 18 s (6 atoms, 8×8×8 k-mesh, 6 steps) and 85 s (24 atoms, 108 k-points, 4 steps) on 16 vCPUs (Intel Xeon).", "r²SCAN single point, 2 runs (spin-polarised, light settings): 79 s (12 atoms, 320 k-points) and 85 s (6 atoms, 576 k-points) on 4 vCPUs (Intel Xeon).", "r²SCAN single point with band energies (6 atoms, 1,584 k-points, bands at 188 k-points, spin-polarised): 30 s on 16 vCPUs (Intel Xeon).", "Together these used 3.2 vCPU-hours."]}}